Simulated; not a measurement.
{"material": "Pd(001) on HfO₂(001) (tetragonal zirconia structure)", "family": "metal films on oxides and halides", "design": {"metal": "Pd(001)", "substrate": "t-HfO2(001)"}, "interface": "Pd(001) on HfO₂(001) (tetragonal zirconia structure)", "metal_structure": "fcc", "model": "A clean film on a clean face, at 0 K. It is strained to a common cell with at least six of its atoms to a layer, and never to a smaller one or a multiple of that, even where the two lattices match, so it usually meets the face at many different sites. The work of adhesion is the work to part them, or twice the metal's surface energy if that is less. The contact angle follows from it by the Young–Dupré equation.", "method": "r²SCAN+rVV10 with PAW at 450 eV, in the DFT code. The learned potential PET-MAD searched for the face's reconstruction and the film's placing, and DFT relaxed the lowest that it found, with the ceramic's lower half held and the film's outer layers rigid. There is no dipole correction. Each material's crystal and surface energy, and an insulator's band edges, were calculated once beforehand, and aren't among this design's timed runs.", "check_against_measurements": {"summary": "The work of adhesion was compared with published wetting, mostly read at second hand (Harding 1970, Ogino 1973, Li 1992, Gladkikh 2015, and others). Nearly all is of liquid drops, whose works were divided by 0.78, the median ratio of the liquids' measured tensions to the calculated surface energies. On 46 pairs, changes were 0.73 J/m² off, against 0.84 for predicting none, but changes of substrate alone were no better than predicting none, and Fe, Co and Ni on silica came out about 1 J/m² too low. So the least change is supported only for a change of metal. A single contact angle, fitted to all pairs, does better, at 0.60. Pairs that reacted in the laboratory were left out, though some are allowed here, such as Ti on MgO. The angle was not scored, and the height and the barrier are unchecked. Three pairs that were found later, on Y₂O₃ and BaTiO₃, were missed by 0.4 to 0.6 J/m², and leave those figures nearly as they are. Only 16 of the listed crystals were compared, so the rest are unchecked, as are films of Sb, Bi and compounds.", "properties": {"work of adhesion": {"bar": "missed, with an error in a change of 0.73 J/m² where at most 0.45 was allowed, and 73% of signs right where 80% were needed", "least_change_taken_as_resolved": "0.8 J/m²"}}, "failed": {"a work of adhesion's change between two substrates": "an error in a change of 0.68 J/m², against a bar of 0.45 and 0.60 for predicting no change"}}, "known_limit": "The work to part is the strained film's, while the metal's surface energy is the unstrained one. The contact angle, the cap on the work of adhesion and any interface energy therefore mix the two, and may be biased where the strain changes the film's area by over 5%, as it does in this cell. The size of that bias wasn't calculated.", "work_of_adhesion_J_per_m2": 1.29, "work_to_part_J_per_m2": 1.29, "work_to_part_before_sides_relax_J_per_m2": 1.42, "work_to_part_by_PET_MAD_J_per_m2": 0.82, "given_back_as_sides_relax_J_per_m2": {"film": 0.05, "ceramic": 0.08}, "contact_angle_degrees": 113, "metal_surface_energy_J_per_m2": 2.1, "ceramic_surface_energy_mean_of_both_faces_J_per_m2": 1.74, "first_layer_above_highest_ceramic_atom_angstrom": 1.75, "first_layer_to_nearest_ceramic_atom": {"Pd–O": {"least_angstrom": 2.05, "mean_angstrom": 2.34, "film_atoms": 8, "film_atoms_near_the_least": 6, "near_means_within_angstrom": 0.35}, "Pd–Hf": {"least_angstrom": 2.78, "mean_angstrom": 3.09, "film_atoms": 8, "film_atoms_near_the_least": 6, "near_means_within_angstrom": 0.35}}, "in_the_top_angstrom_of_a_cell_of_the_bare_face": "1 O and 1 Hf", "area_angstrom2": 63.7, "film_principal_strains": [0.0252, 0.0252], "angle_as_laid_between_film_shortest_in_plane_bond_and_face_shortest_repeat_degrees": 18.4, "k_mesh": [3, 3, 1], "electron_barrier_with_HSE06_edges_eV": 2.32, "ceramic_HSE06_gap_on_its_mesh_eV": 6.36, "barrier_range_over_the_middle_atoms_eV": 0.33, "barrier_definition": "The bulk's HSE06 conduction edge, lined up on the electrostatic potential at the slab's middle atoms, less the slab's r²SCAN+rVV10 Fermi level. The range is the span of those atoms' line-ups. That span is between single sites of a thin, relaxed slab, and isn't the mean's error. In 173 test designs the innermost atoms alone moved the mean by at most about 0.25 eV.", "bulk_HSE06_and_r2SCAN_edges_seconds_on_16_CPUs": 11, "structure_relaxed_by_PET_MAD": {"cell_angstrom": [[3.569, 7.137, 0.0], [-7.137, 3.569, 0.0], [0.0, 0.0, 28.366]], "elements": ["O", "O", "O", "O", "O", "Hf", "Hf", "Hf", "Hf", "Hf", "O", "O", "O", "O", "O", "O", "O", "O", "O", "O", "Hf", "Hf", "Hf", "Hf", "Hf", "O", "O", "O", "O", "O", "O", "O", "O", "O", "O", "Hf", "Hf", "Hf", "Hf", "Hf", "O", "O", "O", "O", "O", "O", "O", "O", "O", "O", "Hf", "Hf", "Hf", "Hf", "Hf", "O", "O", "O", "O", "O", "Pd", "Pd", "Pd", "Pd", "Pd", "Pd", "Pd", "Pd", "Pd", "Pd", "Pd", "Pd", "Pd", "Pd", "Pd", "Pd", "Pd", "Pd", "Pd", "Pd", "Pd", "Pd", "Pd", "Pd", "Pd", "Pd", "Pd", "Pd", "Pd", "Pd", "Pd", "Pd"], "positions_angstrom": [[-1.844, 3.571, 5.5], [-1.844, 7.14, 5.5], [-5.413, 3.571, 5.5], [1.724, 3.571, 5.5], [1.724, 7.14, 5.5], [-3.631, 3.571, 6.44], [-3.631, 7.139, 6.44], [3.506, 7.139, 6.44], [-0.062, 3.571, 6.44], [-0.062, 7.139, 6.44], [-3.628, 5.355, 7.374], [-3.628, 8.924, 7.374], [-0.059, 1.786, 7.374], [-0.059, 5.355, 7.374], [-0.059, 8.924, 7.374], [-1.828, 3.57, 8.092], [-1.828, 7.139, 8.092], [-5.396, 3.57, 8.092], [1.741, 3.57, 8.092], [1.741, 7.139, 8.092], [-1.78, 5.355, 9.068], [-1.78, 8.923, 9.068], [-5.349, 5.355, 9.068], [1.788, 5.355, 9.068], [-1.78, 1.786, 9.068], [-3.569, 5.353, 10.091], [-3.569, 8.922, 10.091], [-0.0, 1.784, 10.091], [-0.0, 5.353, 10.091], [-3.569, 1.784, 10.091], [-1.788, 3.562, 10.718], [-1.79, 7.138, 10.732], [-5.355, 3.557, 10.721], [1.774, 3.565, 10.738], [1.778, 7.134, 10.745], [-3.559, 3.541, 11.678], [-3.566, 7.131, 11.687], [-7.122, 3.535, 11.686], [-0.003, 3.549, 11.698], [0.003, 7.125, 11.697], [-3.7, 5.333, 12.671], [-3.727, 8.906, 12.693], [-0.105, 1.754, 12.692], [-0.144, 5.344, 12.704], [-0.126, 8.905, 12.698], [-1.914, 3.538, 13.385], [-1.953, 7.133, 13.421], [-5.541, 3.531, 13.409], [1.589, 3.562, 13.441], [1.586, 7.123, 13.471], [-1.933, 5.332, 14.285], [-1.927, 8.907, 14.357], [-5.524, 5.323, 14.294], [1.602, 5.337, 14.374], [-1.934, 1.776, 14.356], [-3.719, 5.256, 15.196], [-3.728, 8.836, 15.28], [-0.138, 1.797, 15.294], [-0.208, 5.331, 15.334], [-0.133, 9.098, 15.284], [0.658, 10.056, 17.114], [1.545, 7.38, 17.166], [-2.856, 11.76, 17.132], [-2.032, 9.137, 17.22], [-1.178, 6.512, 17.093], [3.318, 10.906, 17.087], [-4.77, 8.292, 17.118], [-0.279, 12.81, 17.196], [1.521, 11.788, 19.021], [2.451, 9.179, 19.026], [-2.027, 13.647, 19.048], [-1.176, 10.958, 19.052], [-0.241, 8.257, 19.055], [0.618, 5.566, 19.028], [-3.835, 10.043, 19.062], [-2.905, 7.337, 19.056], [0.639, 10.044, 20.92], [1.531, 7.367, 20.92], [-2.93, 11.828, 20.92], [-2.038, 9.152, 20.92], [-1.145, 6.475, 20.92], [3.315, 10.936, 20.92], [-4.714, 8.259, 20.92], [-0.253, 12.72, 20.92], [1.531, 11.828, 22.866], [2.423, 9.152, 22.866], [-2.038, 13.612, 22.866], [-1.145, 10.936, 22.866], [-0.253, 8.259, 22.866], [0.639, 5.583, 22.866], [-3.822, 10.044, 22.866], [-2.93, 7.367, 22.866]]}, "structure_relaxed_by_DFT": {"cell_angstrom": [[3.569, 7.137, 0.0], [-7.137, 3.569, 0.0], [0.0, 0.0, 28.366]], "elements": ["O", "O", "O", "O", "O", "Hf", "Hf", "Hf", "Hf", "Hf", "O", "O", "O", "O", "O", "O", "O", "O", "O", "O", "Hf", "Hf", "Hf", "Hf", "Hf", "O", "O", "O", "O", "O", "O", "O", "O", "O", "O", "Hf", "Hf", "Hf", "Hf", "Hf", "O", "O", "O", "O", "O", "O", "O", "O", "O", "O", "Hf", "Hf", "Hf", "Hf", "Hf", "O", "O", "O", "O", "O", "Pd", "Pd", "Pd", "Pd", "Pd", "Pd", "Pd", "Pd", "Pd", "Pd", "Pd", "Pd", "Pd", "Pd", "Pd", "Pd", "Pd", "Pd", "Pd", "Pd", "Pd", "Pd", "Pd", "Pd", "Pd", "Pd", "Pd", "Pd", "Pd", "Pd", "Pd", "Pd"], "positions_angstrom": [[-1.844, 3.571, 5.5], [-1.844, 7.14, 5.5], [-5.413, 3.571, 5.5], [1.724, 3.571, 5.5], [1.724, 7.14, 5.5], [-3.631, 3.571, 6.44], [-3.631, 7.139, 6.44], [3.506, 7.139, 6.44], [-0.062, 3.571, 6.44], [-0.062, 7.139, 6.44], [-3.628, 5.355, 7.374], [-3.628, 8.924, 7.374], [-0.059, 1.786, 7.374], [-0.059, 5.355, 7.374], [-0.059, 8.924, 7.374], [-1.828, 3.57, 8.092], [-1.828, 7.139, 8.092], [-5.396, 3.57, 8.092], [1.741, 3.57, 8.092], [1.741, 7.139, 8.092], [-1.78, 5.355, 9.068], [-1.78, 8.923, 9.068], [-5.349, 5.355, 9.068], [1.788, 5.355, 9.068], [-1.78, 1.786, 9.068], [-3.569, 5.353, 10.091], [-3.569, 8.922, 10.091], [0.0, 1.784, 10.091], [0.0, 5.353, 10.091], [-3.569, 1.784, 10.091], [-1.788, 3.564, 10.695], [-1.793, 7.139, 10.707], [-5.355, 3.558, 10.698], [1.77, 3.567, 10.713], [1.774, 7.137, 10.721], [-3.557, 3.545, 11.684], [-3.574, 7.141, 11.692], [-7.123, 3.547, 11.691], [-0.007, 3.558, 11.71], [-0.002, 7.133, 11.702], [-3.694, 5.34, 12.644], [-3.715, 8.914, 12.665], [-0.094, 1.763, 12.668], [-0.123, 5.352, 12.686], [-0.124, 8.911, 12.67], [-1.889, 3.542, 13.342], [-1.925, 7.131, 13.375], [-5.538, 3.539, 13.367], [1.63, 3.573, 13.4], [1.61, 7.137, 13.433], [-1.913, 5.337, 14.266], [-1.903, 8.909, 14.331], [-5.484, 5.328, 14.266], [1.622, 5.352, 14.361], [-1.899, 1.781, 14.354], [-3.692, 5.186, 15.144], [-3.703, 8.813, 15.212], [-0.092, 1.886, 15.237], [-0.195, 5.254, 15.287], [-0.117, 9.162, 15.209], [0.709, 10.027, 17.023], [1.569, 7.367, 17.017], [-2.847, 11.77, 17.034], [-2.004, 9.149, 17.103], [-1.136, 6.544, 16.952], [3.338, 10.926, 17.048], [-4.748, 8.294, 17.036], [-0.248, 12.838, 17.123], [1.55, 11.813, 18.913], [2.472, 9.172, 18.927], [-2.011, 13.649, 18.958], [-1.135, 10.958, 18.939], [-0.216, 8.264, 18.94], [0.643, 5.589, 18.929], [-3.803, 10.051, 18.951], [-2.88, 7.36, 18.955], [0.665, 10.053, 20.789], [1.557, 7.377, 20.789], [-2.903, 11.837, 20.789], [-2.011, 9.161, 20.789], [-1.119, 6.484, 20.789], [3.342, 10.945, 20.789], [-4.688, 8.269, 20.789], [-0.227, 12.73, 20.789], [1.557, 11.837, 22.735], [2.45, 9.161, 22.735], [-2.011, 13.622, 22.735], [-1.119, 10.945, 22.735], [-0.227, 8.269, 22.735], [0.665, 5.592, 22.735], [-3.796, 10.053, 22.735], [-2.903, 7.377, 22.735]]}, "run_times": ["search of a film's placings with PET-MAD (92 atoms): 58 s on 16 vCPUs (AMD EPYC).", "r²SCAN+rVV10 relaxation of a slab, 5 runs (32 to 92 atoms): 21 to 356 s each on 16 vCPUs (AMD EPYC, Intel Xeon).", "r²SCAN+rVV10 levels of a slab (92 atoms): 81 s on 16 vCPUs (Intel Xeon)."]}